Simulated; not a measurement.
{"formula": "Hf4AlC2", "space_group": "Cmcm", "property": "orbital make-up of the electronic states", "method": {"name": "r²SCAN, with Löwdin's projections of the states", "program": "our DFT code", "known_error": "In our tests on 61 crystals, our DFT code and VASP agreed within 0.05 eV on a centre and 1 point on a share nine times in ten, but another choice of orbitals often changes a share by 10 to 60% of itself, and typically moves a centre by 0.1 eV, or by 0.3 for an early metal's d and 0.7 for a metal's p."}, "notes": ["Our DFT code projects the states on free atoms' orbitals, made orthogonal by Löwdin's method, and our own script averages over energy, so counts and shares are approximate.", "A shell's centre is the mean energy of the middle 80% of its filled states, over all its element's atoms, and its marks are the means around their 10% and 90% points. Its count includes its share of the bonds, so a formally empty shell has one too.", "Energies are from the Fermi level, and states are counted down to −17 eV. A shell may have gaps between its marks, so its centre is a mean and needn't be a level. Weight in a distant band can pull a mark far out, and the centre too.", "Densities of states are of both spins, and are converged to about 5%, except beside narrow peaks and in dips. Those at the Fermi level are averaged over about 0.1 eV, so beside a steep edge they take in its tail.", "The rest of the states lies in shells that aren't named, such as most elements' outer s, or in no orbital, as between the atoms. Most metals' empty p shells aren't projected on, so their neighbours' counts and shares take in part of that weight.", "These states are calculated without spin–orbit coupling, which would split Hf 5d."], "structure": {"cell": {"a": 3.369, "b": 11.249, "c": 11.782}, "sites": [["Hf", "4a", 0, 0, 0], ["Hf", "4c", 0, 0.4181, 0.25], ["Hf", "8f", 0, 0.2607, 0.6057], ["Al", "4c", 0, 0.1095, 0.25], ["C", "8f", 0, 0.3641, 0.0595]], "relaxed_in": "r²SCAN", "starting_structure": "a calculated one from the Alexandria database"}, "values": {"filled_shells": {"Hf 5d": {"electrons_per_atom": 2.9, "centre_eV": -2.51, "lower_mark_eV": null, "upper_mark_eV": -0.5}, "Al 3p": {"electrons_per_atom": 2.4, "centre_eV": -2.2, "lower_mark_eV": -5.3, "upper_mark_eV": -1.0}, "C 2p": {"electrons_per_atom": 3.3, "centre_eV": -3.19, "lower_mark_eV": -5.0, "upper_mark_eV": -1.8}}, "states_at_the_fermi_level_per_eV_per_atom": 0.39, "mean_states_per_eV_per_atom_in_ranges_from_the_fermi_level": {"−1.5 to 0 eV": 0.53, "−0.3 to 0 eV": 0.42, "0 to 0.3 eV": 0.37, "0 to 1.5 eV": 0.36}, "shares_at_the_fermi_level_percent": {"Hf 5d": 81, "C 2p": 7, "Al 3p": 6, "the rest": 5}, "states_at_the_fermi_level_per_eV_per_atom_of_its_element": {"Hf 5d": 0.55, "Al 3p": 0.17, "C 2p": 0.1}}, "ground_state": {"method": "r²SCAN", "program": "our DFT code", "energy_above_hull_meV_per_atom": 69, "magnetic_order": "none"}, "notes_on_the_results": {"notes": ["Part of Hf 5d lies far down, among the s bands, which pull its lower mark down to −7.3 eV, so that isn't given as a value.", "Within 1.5 eV of the Fermi level the density of states, per eV and atom and averaged over about 0.1 eV, is highest (0.95) at −1.45 eV. It stays above half of that from −2.23 to −1.12 eV, which reaches beyond those 1.5 eV. Within 1.5 eV of the Fermi level it is lowest (0.25) at +0.75 eV."]}, "run_times": {"this_property": ["Our DFT code, r²SCAN single point with density of states (14 atoms, 363 k-points, 2,400-point k-mesh for the density of states): 78 s on 16 vCPUs (AMD EPYC)."]}}